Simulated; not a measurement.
{"formula": "MgPt3Si2", "space_group": "C2/m", "property": "plasma frequency and Fermi velocity", "method": {"name": "r²SCAN", "program": "The DFT code and BoltzTraP2 26.3.1", "known_error": "In our tests on 28 metals, its plasma frequencies missed the measured ones by 13% in the median and were mostly too high, most of all in the magnets Fe and FeSn, at 1.7 and 2.6 times the measured."}, "notes": ["BoltzTraP2 interpolated the bands from 1667 irreducible k-points. The sums over the Fermi surface are at 300 K, without spin–orbit coupling. The plasma frequency is Drude's, unscreened. All electrons are taken to have one mean free path λ, which isn't calculated. Correlations that make electrons heavier are left out."], "structure": {"cell": {"a": 16.034, "b": 3.91, "c": 9.532, "beta": 105.08}, "sites": [["Mg", "2a", 0, 0, 0], ["Mg", "4i", 0.1623, 0, 0.718], ["Pt", "2d", 0, 0.5, 0.5], ["Pt", "4i", 0.026, 0, 0.3096], ["Pt", "4i", 0.2191, 0, 0.3929], ["Pt", "4i", 0.319, 0, 0.0553], ["Pt", "4i", 0.3903, 0, 0.8184], ["Si", "4i", 0.19, 0, 0.1287], ["Si", "4i", 0.3625, 0, 0.5511], ["Si", "4i", 0.454, 0, 0.216]], "relaxed_in": "r²SCAN", "starting_structure": "a calculated one from the Alexandria database"}, "values": {"plasma_frequency_eV": 3.53, "rms_fermi_velocity_1e5_m_per_s": 5.17, "resistivity_times_mean_free_path_1e-16_ohm_m2": 22.4, "lowest_plasma_frequency_eV": 1.98, "highest_plasma_frequency_eV": 4.32, "resistivity_times_mean_free_path_along_best_axis_1e-16_ohm_m2": 15.1, "resistivity_times_mean_free_path_along_worst_axis_1e-16_ohm_m2": 61.5}, "ground_state": {"method": "r²SCAN", "program": "dft", "energy_above_hull_meV_per_atom": 74, "magnetic_order": "none"}, "notes_on_the_results": {"notes": ["The plasma frequency is 4.32 eV at 5° from a, 3.85 along b and 1.98 at 5° from the normal to the ab plane, with a root mean square of 3.53. On their own k-mesh, these sums have 0.29 states per eV and atom at the Fermi level.", "The resistivity times λ is 15.1 × 10⁻¹⁶ Ω m² at 4° from a, 19.4 along b and 61.5 at 4° from the normal to the ab plane, with a harmonic mean of 22.4."]}, "run_times": {"this_property": ["r²SCAN single point with band energies, 8 runs (18 atoms, 160 k-points): from 12 s (bands at 82 k-points) to 77 s (bands at 320 k-points) on 16 vCPUs, summing to 5.6 min.", "BoltzTraP2, band interpolation and Boltzmann transport, 4 runs (18 atoms, 7 bands): from 3 s (82 irreducible k-points) to 12 s (1,667 irreducible k-points) on 4 vCPUs (AMD EPYC), summing to 22 s.", "Together these used 91 vCPU-minutes."]}}